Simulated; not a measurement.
{"formula": "SrPdGeN", "space_group": "P4/nmm", "property": "electric field gradients and quadrupole couplings", "method": {"name": "r²SCAN", "program": "dft", "known_error": "In our tests on 74 crystals, 83 quadrupole couplings of various elements lay typically 10% from the measured ones, and within 25% four times in five, though small ones can be far off."}, "notes": ["The gradients are for atoms at rest. Vzz is the tensor's principal value of largest size. A coupling is the size of eQVzz/h, for the isotope's tabulated quadrupole moment Q (Stone, IAEA, INDC(NDS)-0833, 2021)."], "caution": "Some of these results are doubtful; see the notes after them.", "values": {"sites": {"Sr": {"Vzz_1e21_V_per_m2": 0.92, "asymmetry": 0.0, "isotope": "87Sr", "quadrupole_coupling_size_MHz": 6.77, "highest_NQR_line_MHz": 1.13}, "Pd": {"Vzz_1e21_V_per_m2": null}, "Ge": {"Vzz_1e21_V_per_m2": -14.8, "asymmetry": 0.0, "isotope": "73Ge", "quadrupole_coupling_size_MHz": 70.0, "highest_NQR_line_MHz": 11.7}, "N": {"Vzz_1e21_V_per_m2": 1.17, "asymmetry": 0.0, "Vzz_axis": "along c (towards a neighbouring Ge)", "isotope": "14N", "quadrupole_coupling_size_MHz": 0.577, "highest_NQR_line_MHz": 0.433}}}, "structure": {"origin_choice": 2, "cell": {"a": 3.956, "c": 9.17}, "sites": [["Sr", "2c", 0.25, 0.25, 0.3615], ["Pd", "2a", 0.75, 0.25, 0], ["Ge", "2c", 0.25, 0.25, 0.8322], ["N", "2c", 0.25, 0.25, 0.6363]], "relaxed_in": "r²SCAN", "starting_structure": "a guess, made by putting other elements into another crystal's structure, and relaxing or resizing it with learned potentials"}, "ground_state": {"method": "r²SCAN", "program": "dft", "energy_above_hull_meV_per_atom": 0, "magnetic_order": "none"}, "notes_on_the_results": {"notes": ["In 10²¹ V/m², Vzz comes out as +0.23 (asymmetry 0.00) at Pd. That isn't given as a value, since it's what is left of large parts that cancel, on which our codes have disagreed.", "By Löwdin's projections, N's p orbital along the axis of Vzz holds 1.34 electrons, and the two across it 1.43 each on average. These counts move charge from anions to cations, so they compare only between sites with like neighbours, and to about 0.03 electron. In our tests an imbalance of under 0.2 electron followed the gradient poorly.", "At Sr and Ge, a coarser mesh of k-points may change the gradient by up to a quarter, or by 0.04 × 10²¹ V/m² where it is small."]}, "run_times": {"this_property": ["r²SCAN single point with electric field gradients (8 atoms, 2,700 k-points): 14 s on 16 vCPUs (AMD EPYC).", "r²SCAN single point with electric field gradients (8 atoms, 1,280 k-points): 25 s on 4 vCPUs (AMD EPYC).", "r²SCAN single point (8 atoms, 600 k-points): 24 s on 4 vCPUs (AMD EPYC).", "Together these used 7.0 vCPU-minutes."]}}